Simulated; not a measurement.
{"formula": "AgBiP2Se6", "space_group": "R-3", "property": "orbital make-up of the electronic states", "method": {"name": "r²SCAN+rVV10, with Löwdin's projections of the states", "program": "our DFT code", "known_error": "In our tests on 61 crystals, our DFT code and VASP agreed within 0.05 eV on a centre and 1 point on a share nine times in ten, but another choice of orbitals often changes a share by 10 to 60% of itself, and typically moves a centre by 0.1 eV, or by 0.3 for an early metal's d and 0.7 for a metal's p."}, "notes": ["Our DFT code projects the states on free atoms' orbitals, made orthogonal by Löwdin's method, and our own script averages over energy, so counts and shares are approximate.", "A shell's centre is the mean energy of the middle 80% of its filled states, over all its element's atoms, and its marks are the means around their 10% and 90% points. Its count includes its share of the bonds, so a formally empty shell has one too.", "The shares of the highest filled and the lowest empty state are means over any states that are degenerate with them. Those within 0.3 eV can differ, since a flatter band nearby can outweigh that state.", "The rest of the states lies in shells that aren't named, such as most elements' outer s, or in no orbital, as between the atoms. Most metals' empty p shells aren't projected on, so their neighbours' counts and shares take in part of that weight.", "These states are calculated without spin–orbit coupling, which would split Bi 6p and Se 4p.", "The remaining notes are on the crystal's structure and ground state.", "r²SCAN+rVV10 puts Cu's and Ag's filled d levels too high, so such a compound's gap is typically 0.6 to 1.1 eV too narrow, and can close.", "With spin–orbit coupling a gap in r²SCAN+rVV10 is usually too narrow, so it needn't be nearer the real one than the gap without."], "caution": "The crystal's structure or ground state is in some doubt; see the notes after the results.", "structure": {"cell": {"a": 6.665, "c": 40.044}, "sites": [["Ag", "6c", 0, 0, 0.0932], ["Bi", "6c", 0, 0, 0.4125], ["P", "6c", 0, 0, 0.2223], ["P", "6c", 0, 0, 0.2789], ["Se", "18f", 0.0009, 0.3746, 0.6274], ["Se", "18f", 0.0113, 0.6475, 0.8716]], "relaxed_in": "r²SCAN+rVV10", "starting_structure": "a measured one from the Crystallography Open Database"}, "values": {"filled_shells": {"Ag 4d": {"electrons_per_atom": 9.9, "centre_eV": -3.04, "lower_mark_eV": -3.8, "upper_mark_eV": -1.3}, "Bi 6s": {"electrons_per_atom": 2.0, "centre_eV": -10.42, "lower_mark_eV": -13.3, "upper_mark_eV": -3.8}, "Bi 6p": {"electrons_per_atom": 2.3, "centre_eV": null, "lower_mark_eV": null, "upper_mark_eV": -2.0}, "P 3p": {"electrons_per_atom": 3.0, "centre_eV": null, "lower_mark_eV": null, "upper_mark_eV": -2.8}, "Se 4p": {"electrons_per_atom": 4.4, "centre_eV": -2.67, "lower_mark_eV": -6.2, "upper_mark_eV": -0.5}}, "shares_within_0.3_eV_of_the_valence_band_top_percent": {"Se 4p": 78, "Ag 4d": 15, "P 3p": 2, "Bi 6s": 2, "Bi 6p": 1, "the rest": 3}, "shares_within_0.3_eV_of_the_conduction_band_bottom_percent": {"Se 4p": 41, "Bi 6p": 29, "P 3p": 8, "the rest": 21}, "shares_of_the_highest_filled_state_percent": {"Se 4p": 82, "Ag 4d": 6, "Bi 6s": 6, "P 3p": 1, "the rest": 4}, "shares_of_the_lowest_empty_state_percent": {"Se 4p": 37, "Bi 6p": 25, "P 3p": 1, "the rest": 37}}, "ground_state": {"method": "r²SCAN+rVV10", "program": "our DFT code", "energy_above_hull_meV_per_atom": 0, "magnetic_order": "none"}, "notes_on_the_results": {"notes": ["Part of Bi 6p lies far down, among the s bands, which pull its lower mark down to −10.4 eV, and can pull its centre too, which comes out at −3.90 eV, so neither is given as a value.", "Part of P 3p lies far down, among the s bands, which pull its lower mark down to −13.4 eV, and can pull its centre too, which comes out at −6.66 eV, so neither is given as a value.", "Energies are from the valence-band top, and states are counted down to −12 eV, or −17 for Bi 6s, Bi 6p, P 3p and Se 4p. A shell may have gaps between its marks, so its centre is a mean and needn't be a level. Weight in a distant band can pull a mark far out, and the centre too.", "The remaining notes are on the crystal's structure and ground state.", "The ground state's band edges weren't searched for again with spin–orbit coupling, so its gap with that may be too wide."]}, "run_times": {"this_property": ["Our DFT code, r²SCAN+rVV10 single point with density of states (20 atoms, 5×5×5 k-mesh, 10×10×10 k-mesh for the density of states): 97 s on 16 vCPUs (AMD EPYC)."]}}